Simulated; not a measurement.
{"formula": "LaMn2As2", "space_group": "I4/mmm", "property": "magnetic ground state among collinear orders", "method": {"name": "r²SCAN", "program": "dft", "known_error": "On metals of V to Ni other than oxides and halides in our tests, it told rightly whether a magnet has a net moment or is an antiferromagnet in 82 of 96, made strong magnets' net moments 14% too large on average, and gave moments to 13 of 22 that have no magnetic order. Its competing phases and elements may have used any of our builds. Put on one zero, their energies agreed within 0.13 meV per atom in nine of ten, but about one magnetic run in fifty ended in another state."}, "notes": ["The moments are spins alone, and a site's is that within a sphere whose radius is about 0.4 of its atom's shortest bond.", "Plain r²SCAN's moments in the antiferromagnetic metals that we tested were about right where the measured ones are large, but 1 to 2 μB too high where those are about 2 μB or less. Plain r²SCAN also gives moments, small or large, to many metals that have no magnetic order.", "r²SCAN's large moments on Mn made several metals' volumes over 5% too large in our tests."], "caution": "Some of these results are doubtful; see the notes after them.", "structure": {"cell": {"a": 3.995, "c": 12.84}, "sites": [["La", "2a", 0, 0, 0], ["Mn", "4d", 0, 0.5, 0.25], ["As", "4e", 0, 0, 0.371]], "relaxed_in": "r²SCAN", "starting_structure": "a calculated one from the Alexandria database"}, "values": {"magnetic_order": "antiferromagnetic", "kind_of_order_is_decided_in_this_method": true, "net_moment_μB_per_formula_unit": 0.0, "site_moments_μB": {"Mn": [3.77, -3.77]}, "list_of_orders": [{"order": "the ground state's order (spins opposed in all of the Mn–Mn pairs at 2.85 Å and none at 6.33 Å)", "energy_meV_per_magnetic_atom": -208}, {"order": "spins opposed in all of the Mn–Mn pairs at 2.85 Å and half at 6.33 Å", "energy_meV_per_magnetic_atom": -181}, {"order": "spins opposed in all of the Mn–Mn pairs at 2.85 Å and all at 6.33 Å", "energy_meV_per_magnetic_atom": -149}, {"order": "spins opposed in half of the Mn–Mn pairs at 2.85 Å and all at 6.33 Å", "energy_meV_per_magnetic_atom": -130}, {"order": "parallel spins", "energy_meV_per_magnetic_atom": 0}]}, "ground_state": {"method": "r²SCAN", "program": "dft", "energy_above_hull_meV_per_atom": 52}, "notes_on_the_results": {"notes": ["By their coarse meshes of k-points, the list's energies can be several meV off.", "The crystal lies 52 meV per atom above another structure of this formula, one from our own calculations in space group P-3m1.", "Spins are opposed in all of the Mn–Mn pairs at 2.83 Å and in none at 4.00 Å. The spins form alternating (100) layers, 2.0 Å apart.", "This is the lowest state found from eight collinear starts. The list's distances and energies, per Mn, are from rougher runs with fewer k-points, on the structure relaxed from parallel spins. With the two compared states relaxed and with the full k-points, this state lies 240 meV per Mn below parallel spins. The list leaves out further states, from −121 up."]}}